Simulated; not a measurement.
{"formula": "UO3", "space_group": "I4_1/amd", "property": "spin–orbit splittings at the band edges", "method": {"name": "r²SCAN with spin–orbit coupling", "program": "dft", "known_error": "In our tests on 11 semiconductors with no atom heavier than tellurium, r²SCAN's split-off energies were typically 5% under the measured ones (in Carrier and Wei, arXiv:cond-mat/0403409), while its gaps are usually too narrow, and its spin splittings have had only one test against measurement (Sakano et al., arXiv:1205.3005)."}, "notes": ["The bands, and so the gap, were made self-consistent with spin–orbit coupling, with no atom moved.", "The crystal has an inversion, which with time reversal keeps every level twofold, so no band's spins are split.", "Coordinates of k are in the reciprocal axes of the conventional cell.", "The remaining notes are on the crystal's structure and ground state.", "A real form can lie above another if it is made at high pressure or temperature. DFT can also misrank two forms, as r²SCAN puts rutile above anatase, and hcp Co above bcc.", "Where empty 5f levels set the gap, that in r²SCAN can be far narrower than a hybrid functional's, and we haven't tested it against measurement.", "With spin–orbit coupling a gap in r²SCAN is usually too narrow, so it needn't be nearer the real one than the gap without."], "caution": "The crystal's structure or ground state is in some doubt; see the notes after the results.", "structure": {"origin_choice": 2, "cell": {"a": 6.941, "c": 19.967}, "sites": [["U", "8c", 0, 0, 0], ["U", "8e", 0, 0.25, 0.1874], ["O", "16h", 0, 0.0071, 0.4338], ["O", "16h", 0, 0.0485, 0.0923], ["O", "16h", 0, 0.0554, 0.7652]], "relaxed_in": "r²SCAN", "starting_structure": "a measured one from the Crystallography Open Database"}, "values": {"r²SCAN_gap_without_the_coupling_eV": 2.21, "r²SCAN_gap_with_the_coupling_eV": 1.84, "valence_top_at": "zone-boundary point k = (0.5, 0, 0.5)", "conduction_bottom_at": "Γ", "valence_spin_splitting_meV": 0, "valence_spin_splitting_coefficient_α_eV_Å": 0, "conduction_spin_splitting_meV": 0, "conduction_spin_splitting_coefficient_α_eV_Å": 0}, "measured": ["Measured on UO3 (phase not stated): band gap 2.3 eV.", "Measured on UO3 (Pm-3m): band gap 2.17 eV (experimental value quoted from Idriss)."], "ground_state": {"method": "r²SCAN", "program": "dft", "energy_above_hull_meV_per_atom": 34, "magnetic_order": "none"}, "notes_on_the_results": {"notes": ["Without the coupling, neither edge is a threefold level that lies clear of the other bands, so no split-off energy is given.", "The remaining notes are on the crystal's structure and ground state.", "The crystal's relaxation began in space group Fddd with 32 atoms in the primitive cell, and ended within 0.03 Å of the higher symmetry of space group I4_1/amd.", "The crystal lies 34 meV per atom above another structure of this formula, one from our own calculations in space group I4/mmm."]}, "run_times": {"this_property": ["r²SCAN+SOC single point with band energies (32 atoms, 32 k-points, with a search for the band edges over many further k-points): 30 s on 16 vCPUs (AMD EPYC)."]}}